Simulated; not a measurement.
{"film": "amorphous InGaZnO₄ of low density (5.53 g/cm³)", "defect": "one H in an oxygen vacancy", "method": "Plane-wave PAW DFT in VASP 6.6.1, with the potentials In_d, Ga_d_GW, Zn, O and H, at 450 eV, in a periodic amorphous cell of about 72 metal atoms, made self-consistent at the one k-point (¼, ¼, ¼). Each run begins with a rough one in PBEsol, which in a charged cell gives a BRMIX warning, as it starts from neutral atoms. Every run is a single point at a structure that r²SCAN relaxed in our DFT code, in a cell that a learned potential had quenched. A defect's structure is a minimum from a search about one site. It needn't be the lowest there, nor its charge the stable one. The cell has one defect for about 100 O, and a uniform background cancels any charge. Its O are matched to the perfect film's by the least movement, which also names any vacant site, and a distance from the defect is from the nearest of that site and its H. r²SCAN and LAK are meta-GGAs, and HSE06 is a screened hybrid. A quadrupole coupling, as NMR sees it, is C_Q = eQV_zz/h, where V_zz is the largest principal value in size of the electric field gradient at the nucleus, with the atoms at rest and no spin. η is that tensor's asymmetry, from 0 to 1, and near 1 the sign of C_Q means little. Q is 2.85783 for ²H, −25.58 for ¹⁷O, 772 for ¹¹⁵In, 107 for ⁷¹Ga and 122 for ⁶⁷Zn, in mb (Pyykkö, Mol. Phys. 116, 1328, 2018), the last good to 8%. The cores are frozen, so their polarisation is left out. The atoms described are any H, any hydroxyl's O, the nearest metal to any H on metal and, where electrons are trapped, the nearby metal or pair of metals whose spheres gain most s electrons in r²SCAN. Beside an H, those must also match the metals that hold the electrons in our DFT code. If that leaves no O or no metal, the most changed one is added, which is that within 4 Å whose 1s level the defect moves most, up or down. In, Ga and Zn count as bonded to O within 2.65, 2.35 and 2.5 Å, and to H within 2.45, 2.2 and 2.25, and H to O within 1.3.", "film's_making": "The film is modelled by 8 cubic, periodic and stoichiometric cells of 168 atoms, with no surface and no hydrogen of their own. A learned potential cooled each from a melt, at 10 K/ps from 1,900 to 700 K, in a swollen box that it then released, which left it less dense, with wider voids. r²SCAN relaxed the cells to zero pressure, though a cube keeps a shear stress of about 1 GPa, and aged them: it put a vacancy (neutral, and +2) or a proton at each O, or a hydride beside each metal atom, relaxed, undid that and relaxed again, and kept any form that was over 0.04 eV lower with no O–O or metal–metal bond. A wider search can still find lower ones. A sputtered or ALD film isn't made so, and its structure may differ.", "known_errors": "Against PySCF's r²SCAN with all electrons in 11 small molecules, the gradients at In, Ga and Zn were on average 10 to 12% too small with the usual potentials, and 2 to 4% with semicore ones, which free the next s and p shells. With either they were about 4% too small at O, and 3% too large at H. In four cells of amorphous InGaZnO₄, semicore potentials raised In's by 10%, Ga's by 9% and Zn's by 4%. No value here is corrected for that. In five defects' cells with the usual potentials, a cutoff of 600 eV or four k-points moved an element's in r²SCAN by under 1% on average. No larger cell was tried, and no second code has repeated a film.", "lab_check": "Against seven measured couplings of Zn, Ga and O in crystalline oxides and hydroxides, r²SCAN's median miss was 20%, which misses our bar of 15%, LAK's 20% and HSE06's 18%. r²SCAN's were 20 to 26% too small at three Ga, 43% at the one Zn, and up to 17% too large at three O. With semicore potentials, which we tried afterwards, its median miss was 18%. We found none at In or H, or in a film.", "series": "Quadrupole couplings: single H atoms in oxygen vacancies in amorphous InGaZnO₄ of low density (5.53 g/cm³)", "cell": {"name": "cell 5, site 99", "atoms_with_no_defect": "In24 Ga24 Zn24 O96", "side_Å": 13.09, "film's_density_g/cm³": 5.53}, "charge": "+1", "hydrogen_is": "H on metal", "metals_about_the_vacant_site_in_the_perfect_film": "In2Ga", "atoms_within_4_Å_of_the_defect_or_described_below,_by_their_numbers_in_this_cell,_xyz_in_Å": "the vacant site: -0.32 -0.30 0.22; H 167: 0.00 0.00 0.00; Ga 27: 0.81 1.31 0.64; In 20: 0.75 -1.22 -1.28; O 166: 0.30 -2.83 0.62; O 145: -2.88 0.36 0.04; O 93: -0.69 2.22 1.27; In 12: -2.66 -1.55 0.88; O 134: 1.47 2.31 -0.72; O 161: 2.51 -1.40 0.04; O 74: 2.13 0.89 1.81; O 147: -2.18 -0.13 2.51; Ga 29: -2.38 1.41 1.48; O 116: -2.03 -2.50 -0.99; Zn 61: 2.30 -1.03 2.00; O 85: -0.35 -1.03 -3.04; O 124: 2.33 -0.37 -2.51; Ga 45: -0.15 -3.03 2.37; Zn 55: 0.06 3.20 -1.60; O 159: -1.98 -2.90 2.35; O 130: 1.00 -3.25 -1.92; O 92: 1.15 -2.16 3.29; Ga 28: 3.62 -0.61 -1.25", "nuclei": [{"nucleus": "²H of atom 167", "is": "an H on metal", "neighbours_(and_how_many_O_each_metal_has)": "Ga at 1.66 Å (3 O), In at 1.92 Å (5 O); nearest O at 2.65 and 2.83 Å", "C_Q_MHz": {"r²SCAN": 0.066, "LAK": 0.069, "HSE06": 0.068}, "η": {"r²SCAN": 0.37, "LAK": 0.37, "HSE06": 0.37}}, {"nucleus": "¹⁷O of atom 147", "is": "the most changed O within 4 Å", "neighbours_(and_how_many_O_each_metal_has)": "Ga at 1.85 Å (4 O), Ga at 1.86 Å (4 O), In at 2.21 Å (5 O)", "from_the_defect_Å": 2.96, "in_the_perfect_film": "Ga at 1.83 Å (4 O), Ga at 1.86 Å (4 O), In at 2.25 Å (6 O)", "moved_from_there_Å": 0.11, "in_the_perfect_film_in_r²SCAN": {"C_Q_MHz": 5.09, "η": 0.82}, "C_Q_MHz": {"r²SCAN": 4.69, "LAK": 4.18, "HSE06": 4.95}, "η": {"r²SCAN": 0.67, "LAK": 0.72, "HSE06": 0.65}}, {"nucleus": "⁷¹Ga of atom 27", "is": "the nearest metal to an H on metal", "neighbours": "O at 1.81, 1.81 and 1.87 Å; H at 1.66 Å; nearest metal Zn at 3.03 Å", "from_the_defect_Å": 1.66, "in_the_perfect_film": "O at 1.84, 1.84, 1.86 and 1.87 Å; nearest metal Zn at 3.03 Å", "moved_from_there_Å": 0.24, "in_the_perfect_film_in_r²SCAN": {"C_Q_MHz": 12.7, "η": 0.94}, "C_Q_MHz": {"r²SCAN": 16.6, "LAK": 16.4, "HSE06": 17.6}, "η": {"r²SCAN": 0.63, "LAK": 0.64, "HSE06": 0.66}}], "other_atoms_within_4_Å": {"columns": "the atom (and its neighbours), its distance from the defect in Å, C_Q in MHz in the perfect film in r²SCAN, the same here in r²SCAN, LAK and HSE06, and η here in r²SCAN", "rows": ["In 20 (5 O and 1 H, was 5 O) 1.92 -250 195 194 204 0.86", "O 166 (In2GaZn, was InGaZn) 2.64 3.20 -2.59 -2.46 -2.73 0.13", "O 145 (InGa2) 2.64 5.74 5.14 4.67 5.36 0.12", "O 93 (InGa2) 2.65 5.28 5.54 5.08 5.81 0.17", "In 12 (5 O, was 6 O) 2.73 175 233 229 245 0.53", "O 134 (GaZn2) 2.83 4.91 5.05 4.67 5.28 0.32", "O 161 (InGaZn2) 2.87 -3.15 3.05 2.91 3.17 0.91", "O 74 (GaZn2) 2.93 4.47 5.12 4.85 5.24 0.38", "Ga 29 (4 O) 2.96 13.6 -14.0 -14.1 -14.9 0.80", "O 116 (In4) 3.03 -1.69 -2.20 -2.15 -2.24 0.35", "Zn 61 (4 O) 3.22 19.5 -18.0 -18.2 -18.5 0.91", "O 85 (In3) 3.23 2.18 3.04 2.75 3.17 0.54", "O 124 (In2Ga) 3.45 5.26 5.16 4.78 5.39 0.57", "Ga 45 (4 O) 3.48 19.6 21.9 21.9 22.7 0.73", "Zn 55 (4 O) 3.58 -28.4 -25.8 -25.8 -27.3 0.39", "O 159 (In2Ga) 3.74 3.78 3.90 3.60 4.08 0.10", "O 130 (In3Zn) 3.87 2.27 2.18 2.02 2.31 0.69", "O 92 (In2GaZn) 3.88 2.34 2.56 2.33 2.68 0.59", "Ga 28 (4 O) 3.88 -5.4 -6.8 -6.8 -7.0 0.82"]}, "run_times": ["r²SCAN ground state, with core levels and field gradients, in VASP, 2 runs (168 atoms): 606 to 653 s each on 16 vCPUs (Intel Xeon).", "LAK ground state, with core levels and field gradients, in VASP (168 atoms): 795 s on 16 vCPUs (Intel Xeon).", "HSE06 ground state, with core levels and field gradients, in VASP (168 atoms): 3,723 s on 16 vCPUs (AMD EPYC)."]}